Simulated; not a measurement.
{"formula": "AlRhO2", "space_group": "P6_3/mmc", "property": "band gap", "method": {"name": "HSE06, without phonons or spin–orbit coupling", "program": "dft", "known_error": "In our tests HSE06 left no gap in two magnets that are measured to have one of about 1 eV or more."}, "notes": ["The calculation keeps the crystal's symmetry, so it could miss a gap that needs orbitals or charges to order, or atoms to pair.", "Spin–orbit coupling, which is left out, can open a gap in a partly filled 4d or 5d shell.", "An atomic sphere holds only a third to three quarters of a 4d or 5d ion's spin.", "The remaining notes are on the crystal's structure and ground state.", "Without a U, r²SCAN can turn an insulating oxide or halide with moments into a metal.", "r²SCAN can give a metal moments that are too large, or that the real one lacks, and can choose the wrong order."], "caution": "The crystal's structure or ground state is in some doubt; see the notes after the results.", "values": {"band_gap_eV": 0.0, "sizes_of_the_largest_moments_within_atomic_spheres_μB": {"Rh": 0.26}}, "structure": {"cell": {"a": 2.775, "c": 12.056}, "sites": [["Al", "2a", 0, 0, 0], ["Rh", "2c", "1/3", "2/3", 0.25], ["O", "4f", "1/3", "2/3", 0.081]], "relaxed_in": "r²SCAN", "starting_structure": "a calculated one from the Alexandria database"}, "ground_state": {"method": "r²SCAN", "program": "dft", "energy_above_hull_meV_per_atom": 95, "band_gap_eV": 0.0, "magnetic_order": "ferromagnetic", "kind_of_order_is_decided_in_this_method": false}, "notes_on_the_results": {"notes": ["Neither spin has a gap at the Fermi level in HSE06.", "The remaining notes are on the crystal's structure and ground state.", "The magnetic order is undecided, since the lowest states are too close to rank with confidence."]}, "run_times": {"this_property": ["HSE06 single point with band energies, 2 runs (8 atoms, 300 k-points, bands at 6 k-points, spin-polarised): 40 to 41 s each on 16 vCPUs (AMD EPYC).", "PBEsol+U single point, 2 runs (8 atoms, 54 k-points, spin-polarised): 6 s each on 4 vCPUs (AMD EPYC).", "PBEsol+U search for the lowest filling of the orbitals (8 atoms, 54 k-points, spin-polarised, light settings): 57 s on 4 vCPUs (AMD EPYC).", "Together these used 26 vCPU-minutes."]}}